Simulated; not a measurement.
{"formula": "C7H10AgN3O3", "space_group": "P-1", "property": "relaxed structure and formation energy", "method": {"name": "r²SCAN+rVV10", "program": "dft", "known_error": "On molecular and organic crystals with hydrogen in our tests, none with a Hubbard U, it put 14 formation energies 0.1 eV per atom below their measured enthalpies, and made volumes 5% too small, on average. Its competing phases and elements may have used any of our builds. Put on one zero, their energies agreed within 0.13 meV per atom in nine of ten, but about one magnetic run in fifty ended in another state."}, "notes": ["The hull is built from a list of measured and predicted phases of these elements, in the same method. Most of those were relaxed by a learned potential and then loosely by DFT, which in a few left the potential's cell as it was.", "In our tests the cohesive energies of 22 transition metals missed by 0.4 eV per atom on average, and a compound carries its elements' errors in proportion.", "The formation energy leaves out zero-point energy, which matters with so much hydrogen, and in our tests those of compounds rich in N–H bonds lay 0.06 to 0.19 eV per atom below their measured enthalpies.", "An organic compound can lie far above the hull and still keep, since its bonds change only over high barriers.", "The groups are judged by their atoms' distances, and leave out bonds to metals.", "A label such as C1 counts that element's sites, in the structure's order.", "The formation energy is relative to fcc Ag, graphite, O₂ molecules, N₂ molecules and H₂ molecules.", "Our list of phases has no other structure of this formula, so none was compared.", "r²SCAN+rVV10 puts Cu's and Ag's filled d levels too high, so such a compound's gap is typically 0.6 to 1.1 eV too narrow, and can close."], "structure": {"cell": {"a": 7.521, "b": 7.652, "c": 8.076, "alpha": 95.46, "beta": 110.54, "gamma": 98.13}, "sites": [["Ag", "2i", 0.1506, 0.3985, 0.079], ["C", "2i", 0.0652, 0.8472, 0.6652], ["C", "2i", 0.0744, 0.9365, 0.2108], ["C", "2i", 0.0968, 0.0956, 0.3219], ["C", "2i", 0.2457, 0.9527, 0.7607], ["C", "2i", 0.2582, 0.1105, 0.8664], ["C", "2i", 0.2461, 0.8705, 0.1943], ["C", "2i", 0.3312, 0.7564, 0.3368], ["O", "2i", 0.2146, 0.4355, 0.6536], ["O", "2i", 0.3375, 0.5951, 0.9192], ["O", "2i", 0.4834, 0.6268, 0.7312], ["N", "2i", 0.1015, 0.1635, 0.8827], ["N", "2i", 0.196, 0.5888, 0.3152], ["N", "2i", 0.3454, 0.552, 0.769], ["H", "2i", 0.0498, 0.7214, 0.5832], ["H", "2i", 0.0653, 0.613, 0.3138], ["H", "2i", 0.2065, 0.7929, 0.0614], ["H", "2i", 0.2402, 0.1738, 0.3958], ["H", "2i", 0.2494, 0.527, 0.4241], ["H", "2i", 0.3754, 0.9098, 0.7573], ["H", "2i", 0.3569, 0.9859, 0.209], ["H", "2i", 0.3703, 0.8337, 0.4702], ["H", "2i", 0.3959, 0.1977, 0.9436], ["H", "2i", 0.4633, 0.7215, 0.3264]], "relaxed_in": "r²SCAN+rVV10", "before_relaxation": {"source": "a measured one from the Crystallography Open Database", "space_group": "P-1", "cell": {"a": 7.598, "b": 7.883, "c": 8.284, "alpha": 96.13, "beta": 108.37, "gamma": 101.01}, "sites": [["Ag", "2i", 0.1542, 0.3988, 0.0798], ["C", "2i", 0.0422, 0.8599, 0.6629], ["C", "2i", 0.0857, 0.9295, 0.2087], ["C", "2i", 0.1125, 0.0844, 0.3199], ["C", "2i", 0.222, 0.9613, 0.7565], ["C", "2i", 0.2411, 0.1139, 0.8636], ["C", "2i", 0.2521, 0.8646, 0.1898], ["C", "2i", 0.331, 0.7596, 0.3272], ["O", "2i", 0.2104, 0.4538, 0.6497], ["O", "2i", 0.3373, 0.5971, 0.9067], ["O", "2i", 0.4808, 0.6394, 0.7243], ["N", "2i", 0.0906, 0.168, 0.8833], ["N", "2i", 0.1977, 0.5891, 0.3062], ["N", "2i", 0.3437, 0.5617, 0.7599], ["H", "2i", 0.0257, 0.7558, 0.5896], ["H", "2i", 0.092, 0.607, 0.312], ["H", "2i", 0.2129, 0.7916, 0.0767], ["H", "2i", 0.2355, 0.1504, 0.3828], ["H", "2i", 0.248, 0.546, 0.398], ["H", "2i", 0.3294, 0.9268, 0.7473], ["H", "2i", 0.3526, 0.9643, 0.196], ["H", "2i", 0.3566, 0.8273, 0.4404], ["H", "2i", 0.3631, 0.1827, 0.9251], ["H", "2i", 0.4509, 0.7391, 0.3212]]}}, "values": {"formation_energy_eV_per_atom": -0.164, "energy_above_hull_meV_per_atom": 353, "cohesive_energy_eV_per_atom": 4.47, "band_gap_eV": 2.58, "gap_is_direct": false, "least_direct_gap_eV": 2.65, "density_g_per_cm3": 2.28, "volume_Å3_per_atom": 8.87, "magnetic_order": "none", "covalent_groups_of_non_metals_per_formula_unit": {"C7H10N2": 1, "NO3": 1}, "dimensions_of_bonding": 1, "is_polar": false, "nearest_neighbours_Å": {"N–H": 1.02, "C–H": 1.08, "O–N": 1.25, "C–N": 1.34, "Ag–N": 2.18}, "neighbours": {"Ag": "2 N at 2.18 Å (167° apart), 2 O at 2.64 and 2.69 Å and 1 Ag at 2.92 Å [AgN₂O₂, with angles of 79 to 167°]", "C1, C3 and C4": "1 H at 1.08 Å and 2 C at 1.38 to 1.39 Å (C–C–C 119°)", "C2": "1 N at 1.34 Å and 2 C at 1.39 and 1.49 Å", "C5": "1 H at 1.09 Å, 1 N at 1.34 Å and 1 C at 1.38 Å (N–C–C 122°)", "C6": "2 H at 1.09 Å (108° apart) and 2 C at 1.49 and 1.53 Å (C–C–C 113°)", "C7": "2 H at 1.09 and 1.10 Å (108° apart), 1 N at 1.47 Å and 1 C at 1.53 Å (N–C–C 112°)", "O1": "1 N at 1.26 Å", "O2 and O3": "1 N at 1.25 to 1.26 Å and 1 Ag at 2.64 to 2.69 Å (N–O–Ag 121 to 127°)", "N1": "2 C at 1.34 Å (119° apart) and 1 Ag at 2.18 Å", "N2": "2 H at 1.02 Å (106° apart), 1 C at 1.47 Å and 1 Ag at 2.18 Å (C–N–Ag 114°)", "N3": "3 O (1 at 1.25 and 2 at 1.26 Å)", "H1, H3, H4, H6, H7, H8, H9 and H10": "1 C at 1.08 to 1.10 Å", "H2 and H5": "1 N at 1.02 Å, facing 1 O at 2.13 to 2.20 Å (N–H···O 148 to 158°)"}, "lowest_mixture_of_other_formulas": [{"formula": "NH4CH2O2N", "space_group": "Ibam", "share_of_atoms": 0.573, "formation_energy_eV_per_atom": -0.731, "structure_is_from": "the Materials Project"}, {"formula": "C", "share_of_atoms": 0.24}, {"formula": "NH3·H2O", "space_group": "Pbca", "share_of_atoms": 0.146, "formation_energy_eV_per_atom": -0.675}, {"formula": "Ag", "share_of_atoms": 0.042}], "energy_above_that_mixture_meV_per_atom": 353}, "measured": ["Measured at 298 K: a = 7.598 Å, b = 7.883 Å, c = 8.284 Å, α = 96.13°, β = 108.37° and γ = 101.01° (Khan et al., Acta Crystallographica C, 2005; COD 2014796). The relaxed volume is 6.4% smaller. In the measured cell, the relaxed fractional coordinates put every atom but H within 0.22 Å of its measured place, and every H within 0.39 Å. A measured place of H is often rough, above all where it was found with X-rays, which hardly see H and put it too near the atom that it is bonded to.", "Measured: volume 9.47 Å³/atom (298 K, diffraction)."], "notes_on_the_results": {"notes": ["DFT reaches this structure both by itself and after a learned potential has taken the relaxation's first steps. No distortion of lower symmetry was looked for, except any that an order of spins or orbitals brings, so the crystal may be unstable against one.", "Its volume ends 6% smaller than in the measured structure from which it began. The calculation leaves out thermal and zero-point expansion.", "The strongest bonds, judged by their lengths, form chains, and the shortest contact between those is O–H at 2.13 Å. Between atoms other than H it is O–N at 3.04 Å.", "No moments survive from a start with parallel spins.", "The band gap is indirect, from Γ to a point near k = (0.24, 0.36, 0.04). The least direct gap lies at Γ. Here k is in the reciprocal axes of the conventional cell."]}, "run_times": {"relaxation_and_ground_state": ["The learned potential PET-MAD, first guess at the structure, which DFT may not use (48 atoms): 62 s on 4 vCPUs (AMD EPYC).", "r²SCAN+rVV10 single point, 2 runs (48 atoms, 3×3×3 k-mesh, spin-polarised): 14 to 15 s each on 16 vCPUs (AMD EPYC).", "r²SCAN+rVV10 relaxation, 4 runs (48 atoms): from 10 s (3×3×3 k-mesh, 2 steps) to 36 s (3×3×3 k-mesh, 15 steps) on 16 vCPUs (AMD EPYC), summing to 90 s.", "r²SCAN+rVV10 single point with band energies, 2 runs (48 atoms, 3×3×3 k-mesh): 7 s (bands at 15 k-points) and 24 s (bands at 117 k-points) on 16 vCPUs (AMD EPYC).", "Together these used 44 vCPU-minutes."]}}